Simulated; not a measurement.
{"formula": "Cs2UO2F4", "space_group": "C2/m", "property": "refractive index and optical absorption", "method": {"name": "r²SCAN with spin–orbit coupling, by independent particles, with the shift that would give HSE06's gap without the coupling, and without excitons, local fields or phonons", "program": "dft", "known_error": "In our tests it missed 15 measured gaps of compounds of Tl, Pb or Bi by 0.4 eV on average, mostly too low, and eight refractive indices were 4% too high."}, "notes": ["Each transition is smeared by 0.1 eV, which limits how well an onset is placed.", "The onsets share the error of HSE06's gap.", "The remaining notes are on the crystal's structure and ground state.", "Where empty 5f levels set the gap, that in r²SCAN can be far narrower than a hybrid functional's, and we haven't tested it against measurement.", "With spin–orbit coupling a gap in r²SCAN is usually too narrow, so it needn't be nearer the real one than the gap without."], "caution": "Some of these results are doubtful; see the notes after them.", "structure": {"cell": {"a": 11.098, "b": 6.678, "c": 4.981, "beta": 91.66}, "sites": [["Cs", "4i", 0.3361, 0, 0.6966], ["U", "2a", 0, 0, 0], ["O", "4i", 0.1317, 0, 0.2252], ["F", "8j", 0.0856, 0.2438, 0.7776]], "relaxed_in": "r²SCAN", "starting_structure": "a calculated one, made by putting other elements into a structure from the Materials Project or the Crystallography Open Database and relaxing it with the learned potential PET-OMat"}, "values": {"refractive_index_at_long_wavelengths": 1.59, "electronic_permittivity": 2.53, "refractive_index_at_589_nm": 1.6, "refractive_index_at_589_nm_by_polarisation": {"at 34° from c": 1.55, "along b": 1.57, "at 35° from a": 1.69}, "birefringence_at_long_wavelengths": 0.137, "birefringence_at_589_nm": 0.142, "abbe_number": 64, "onset_of_direct_absorption_at_1_per_μm_eV": 5.96, "onset_above_band_gap_eV": 1.24, "onset_of_direct_absorption_at_10_per_μm_eV": 6.41, "direct_absorption_at_589_nm_per_μm": 0, "efficiency_of_an_ideal_solar_cell_0.5_μm_thick_by_direct_absorption_percent": 0.0}, "ground_state": {"method": "r²SCAN", "program": "dft", "energy_above_hull_meV_per_atom": 0, "magnetic_order": "none"}, "notes_on_the_results": {"notes": ["Every transition is moved up by 2.11 eV, which without the coupling would make the least direct gap 5.04 eV, as in HSE06. The coupling narrows r²SCAN's least direct gap by 0.29 eV, to 2.64 eV, which the shift makes 4.75 eV. It narrows r²SCAN's band gap by 0.28 eV, and the same change turns the 5.00 eV in HSE06 into 4.72 eV.", "Direct absorption that is under 1 per μm, but can still matter in a thick piece, begins at the least direct gap of 4.75 eV.", "The polarisations' onsets lie close together: their spread, from where one reaches 1 per μm to where all do, is 0.03 eV.", "Up to 12 eV, the mean ε₂, smoothed by 0.1 eV, has 5 peaks, of which the lowest in energy and the most prominent are 0.46 at 6.5 eV, 0.86 at 7.1 eV, 2.6 at 8.6 eV and 5.0 at 11.6 eV.", "Without the coupling, by the same functional and shift, absorption would reach 1 per μm at 6.12 eV, which is 1.12 eV above its band gap of 5.00 eV; the spread between polarisations would be 0.51 eV; the index at 589 nm would be 1.61; the Abbe number would be 63.9; a film's efficiency would be 0.0%.", "With an empty 5f shell, the real absorption can begin far under HSE06's gap. UO₃'s begins about 1 eV under it (Wei et al., Chem. Sci. 16, 6744, 2025), and uranyl salts absorb from 2.5 eV (Skrodzki et al., Sci. Rep. 8, 11629, 2018), though our HSE06 gives UO₂F₂ a gap of 5.0 eV. r²SCAN misplaces the f levels of uranium, so the transitions from or to them are unreliable.", "A uranyl group also absorbs light from about 2.5 eV (Skrodzki et al., 2018, Sci. Rep. 8, 11629), by an excitation within the group, which a band gap leaves out."]}, "run_times": {"this_property": ["r²SCAN single point (9 atoms, 48 k-points): 7 s on 4 vCPUs (Intel Xeon).", "HSE06 single point with band energies (9 atoms, 50 k-points, bands at 5 k-points): 52 s on 16 vCPUs (AMD EPYC).", "r²SCAN+SOC single point with band energies (9 atoms, 48 k-points, with a search for the band edges over many further k-points): 12 s on 16 vCPUs (AMD EPYC).", "r²SCAN+SOC single point with independent-particle optics (9 atoms, 126 k-points, 3,402-point k-mesh for the optics, 96 empty bands): 34 min on 32 vCPUs (Intel Xeon).", "r²SCAN single point with independent-particle optics (9 atoms, 126 k-points, 3,402-point k-mesh for the optics, 84 bands): 46 s on 16 vCPUs (AMD EPYC).", "r²SCAN single point with independent-particle optics (9 atoms, 90 k-points, 84 bands, k·p interpolation between the k-points): 55 s on 4 vCPUs (Intel Xeon).", "Together these used 19 vCPU-hours."]}}